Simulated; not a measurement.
{"formula": "Sc2O2(SeO3)", "space_group": "P2_1/c", "property": "surface energy and band edges", "of": {"face": "(1 0 -1)", "termination": "half a plane of O, with OSe at 0.54 Å, half a plane of O at 1.07 Å, Sc at 2.09 Å, half a plane of O at 2.27 Å and ScO at 2.63 Å beneath it as cut"}, "method": {"name": "r²SCAN on a slab", "program": "dft"}, "notes": ["The cut isn't flat, but goes round some atoms.", "The cut breaks 13.9 Sc–O (2.05 to 2.26 Å) bonds per nm², for the two new faces together.", "The slab is bare and stoichiometric. A learned potential (PET-OMat) chose its cut and starting positions, from which r²SCAN relaxed it.", "The remaining notes are on the crystal's structure and ground state.", "The gap in r²SCAN is typically 20 to 30% too narrow, by our tests."], "caution": "Some of these results are doubtful; see the notes after them.", "structure": {"cell": {"a": 7.9, "b": 5.277, "c": 11.22, "beta": 113.14}, "sites": [["Sc", "4e", 0.0191, 0.0453, 0.1503], ["Sc", "4e", 0.1984, 0.0199, 0.4989], ["Se", "4e", 0.4047, 0.109, 0.8346], ["O", "4e", 0.0365, 0.7498, 0.5323], ["O", "4e", 0.1118, 0.6386, 0.8209], ["O", "4e", 0.2584, 0.1394, 0.9145], ["O", "4e", 0.2672, 0.2341, 0.6867], ["O", "4e", 0.4531, 0.6473, 0.1008]], "relaxed_in": "r²SCAN", "starting_structure": "a calculated one from the Materials Cloud three-dimensional crystals database, as copied in the data set Massive Atomic Diversity", "slab": {"atoms": 64, "thickness_A": 15.0, "surface_cell": {"a": 5.28, "b": 10.89, "gamma": 90.0}}}, "values": {"surface_energy_J_per_m2": null, "ionisation_energy_eV": null, "electron_affinity_eV": null}, "ground_state": {"method": "r²SCAN", "program": "dft", "energy_above_hull_meV_per_atom": 0, "magnetic_order": "none"}, "notes_on_the_results": {"notes": ["More than 3.5 Å below the face, neighbouring atoms move 0.7 Å against each other as the slab relaxes, so it may no longer be a piece of this crystal. So its figures are unreliable, and none is given as a value."], "on_the_method": {"known_error": "None applies, since it gives no value."}}, "run_times": {"this_property": ["The learned potential PET-OMat, first guess at the structure, which DFT may not use (32 atoms): 12 s on 4 vCPUs (AMD EPYC).", "The learned potential PET-OMat, screening and relaxations of candidate slabs, 3 runs (at most 128 atoms): from 4.0 min (1 face) to 19 min (15 faces) on 16 vCPUs (AMD EPYC), summing to 28 min.", "r²SCAN relaxation in a fixed cell (64 atoms, 8 k-points, cell with vacuum, 5 steps): 2.1 min on 4 vCPUs (Intel Xeon 6975P-C).", "r²SCAN relaxation in a fixed cell, 3 runs (cell with vacuum): from 62 s (96 atoms, 8 k-points, 4 steps) to 5.1 min (192 atoms, 4 k-points, 6 steps) on 16 vCPUs (Intel Xeon), summing to 7.7 min.", "r²SCAN relaxation in a fixed cell (128 atoms, 4 k-points, cell with vacuum, 5 steps): 6 s on one H100 GPU.", "r²SCAN single point, 5 runs: from 30 s (32 atoms, 32 k-points) to 5.5 min (128 atoms, 4 k-points, cell with vacuum) on 4 vCPUs, summing to 8.4 min.", "r²SCAN single point, 5 runs (cell with vacuum): from 10 s (64 atoms, 6 k-points) to 2.1 min (192 atoms, 4 k-points) on 16 vCPUs, summing to 4.9 min.", "r²SCAN single point with band energies, 2 runs (cell with vacuum): 2.6 min (192 atoms, 4 k-points, bands at 14 k-points) and 2.8 min (96 atoms, 8 k-points, bands at 18 k-points) on 16 vCPUs.", "r²SCAN single point with band energies, 2 runs (32 atoms, bands at 1 k-point): 20 s (12 k-points) and 23 s (18 k-points) on 4 vCPUs (Intel Xeon).", "HSE06 single point with band energies (32 atoms, 12 k-points, bands at 1 k-point): 22 s on 16 vCPUs (AMD EPYC).", "HSE06 single point, 2 runs (cell with vacuum): 66 s (64 atoms, 6 k-points) and 3.2 min (128 atoms, 1 k-point) on 16 vCPUs.", "Together these used 14 vCPU-hours and 6 s of an H100.", "These runs were for 3 cuts of its faces together."]}}